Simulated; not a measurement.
{"formula": "CaWF5", "space_group": "C2/c", "property": "band gap and magnetic moments under pressure", "method": {"name": "r²SCAN+U (U = 3 eV on W), from cells of slightly less and more volume with the shape and atoms relaxed, at 0 K", "program": "dft", "known_error": "In our tests of r²SCAN on nine mostly stiff crystals without moments, the gap's dE/d ln V was on average 1.0 eV from the measured one and its dE/dP 7 meV per GPa, though a soft crystal's error per GPa can be many times that, and those tests say nothing of a magnet's slopes."}, "notes": ["The slopes leave out spin–orbit coupling, which can change them.", "The remaining notes are on the crystal's structure and ground state.", "The gap in r²SCAN+U may be too narrow, but a U on Mo or W can also open a gap in a crystal that is really a metal.", "The magnetic orders were compared without spin–orbit coupling, which is strong on W, and can change which is lowest.", "r²SCAN+U can choose the wrong magnetic order, or give one to a crystal that really has none."], "caution": "Some of these results are doubtful; see the notes after them.", "structure": {"cell": {"a": 9.248, "b": 6.797, "c": 7.78, "beta": 113.97}, "sites": [["Ca", "4e", 0, 0.4656, 0.25], ["W", "4a", 0, 0, 0], ["F", "4e", 0, 0.1133, 0.25], ["F", "8f", 0.0087, 0.3036, 0.9701], ["F", "8f", 0.2406, 0.0286, 0.627]], "relaxed_in": "r²SCAN+U (U = 3 eV on W)", "starting_structure": "a calculated one from the Alexandria database"}, "values": {"gap_slope_with_pressure_meV_per_GPa": null, "gap_slope_with_log_volume_eV": null, "least_direct_gap_slope_with_log_volume_eV": null, "log_moment_slope_with_log_volume": 0.07, "hydrostatic_bulk_modulus_GPa": 69.2}, "ground_state": {"method": "r²SCAN+U", "program": "dft", "energy_above_hull_meV_per_atom": 49, "band_gap_eV": 3.52, "band_gap_with_spin_orbit_eV": 3.47, "magnetic_order": "antiferromagnetic"}, "notes_on_the_results": {"notes": ["With 2% less and more volume (steps of 0.02 in ln V), and the shape and atoms relaxed, in the same magnetic order, the pressure changes by +1.29 and −1.48 GPa, which is a bulk modulus of 69.2 GPa. Each 1% of volume changes a by 0.72%, b by 0.29% and c by 0.38%, and the angles too.", "The r²SCAN+U gap changes by +32 meV when squeezed and by −18 meV when stretched. Those make no single slope. The squeezed side alone gives a dE/d ln V of −1.61 eV and the stretched side −0.89, and neither counts as a result.", "The least direct gap changes by +29 meV when squeezed and by −18 meV when stretched. Those make no single slope. The squeezed side alone gives a dE/d ln V of −1.43 eV and the stretched side −0.90, and neither counts as a result.", "The integral of the spin density's size, which is 0.43 μB per atom, changes by −0.13% when squeezed and by +0.14% when stretched, so d ln m/d ln V is 0.07.", "The remaining notes are on the crystal's structure and ground state.", "The lowest calculated mixture of competing phases rests on the fitted energy of W, with which that metal's compounds are usually off by 0.1 eV for each of its atoms, and seldom by over 0.3. Alloys and other metal-rich compounds of W are left out in r²SCAN+U, and one of them might lower the mixture.", "In rougher runs, whose k-points may differ, another magnetic order lies only 2.2 meV per W above the one that is given, and has a gap in r²SCAN+U that is about 0.3 eV narrower."]}, "run_times": {"this_property": ["r²SCAN+U relaxation in a fixed cell, 9 runs (14 atoms, 192 k-points, spin-polarised): from 11 s (1 step) to 75 s (5 steps) on 16 vCPUs, summing to 5.7 min.", "r²SCAN+U single point with band energies, 3 runs (14 atoms, 192 k-points, spin-polarised): from 16 s (bands at 83 k-points) to 33 s (bands at 92 k-points) on 16 vCPUs, summing to 76 s.", "Together these used 1.9 vCPU-hours."]}}